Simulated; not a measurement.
{"material": "Hf0.5Zr0.5O2 with Ti on 12.5% of the cation sites, as a (111) film at -2% biaxial strain", "series": ["Hf0.5Zr0.5O2 with n Ti on cation sites, in a cell of 32 formula units, as a (111) film at -2% strain: the number n changes", "Hf0.5Zr0.5O2 with 4 X on cation sites, in a cell of 32 formula units, as a (111) film at -2% strain: the element X changes", "Hf0.5Zr0.5O2 with 4 Ti on cation sites, in a cell of 32 formula units, as a (111) film: the strain changes", "Fluorite oxides with 4 Ti on cation sites, in a cell of 32 formula units, as a (111) film at -2% strain: the host changes"], "method": "Plane-wave PAW DFT in our DFT code, with static nuclei, in a neutral periodic cell of 32 formula units, Hf14Zr14Ti4O64. Structures were searched with the learned potential PET-MAD, which also proposed the steps, and relaxed on r²SCAN+rVV10's forces at the k-point (¼, ¼, ¼). Values in r²SCAN, PBEsol and LDA are each relaxed again in that functional, on its own lattice, and HSE06's are single points on the r²SCAN+rVV10 structures. Energies, gaps and charges are taken on four k-points that include Γ, after a search for lower electronic states, which also tries spin in the main method, and in the others if the gap is narrow. A gap is between the last filled and the first empty level there, a defect's included. The smooth cutoff is centred at 570 eV, or 510 eV in HSE06. The film is a bulk cell with no surfaces, whose plane is held at this strain from the same composition's stress-free polar phase (positive is tensile). It can stretch and shear out of that plane. The polar phase's long axis is a, its polar and spacer layers alternate along b, and its polar axis is c. Space groups are those of the pure oxides. The starting state was tested for a plateau by relaxing its atoms further, towards 0.001 eV/Å, and then its cell if they moved, and any fall of over 0.5 meV per formula unit was kept. The reversed states and any minimum on a route weren't tested so. The cations are in one fixed quasi-random arrangement. Coordinations are Hoppe's effective ones, with their weighted bond lengths. The dopants' and vacancies' sites aren't searched again in the reversed state, so it can differ in energy. Uniform reversal is a climbing elastic band on which the rows of anions along c are held in step, as is the ions' net shift along a and b. The atoms are otherwise free. A barrier is its top over the starting state. That top wasn't tested for a second unstable direction, so a lower way may lie beside it. The polarisation is half the charge that a reversal moves along c, by Berry phases. Those phases, and the images' and the reversed state's energies, are at (¼, ¼, ¼). The steepest slope is the field along c at which the band's own path would run downhill throughout. Nothing is relaxed in a field, so it only estimates the intrinsic coercive field. Real films switch by nuclei and moving walls, at lower fields. The free path holds no atoms, and its barrier depends on the cell's size. It was searched with PET-MAD, on which its way between the saddles rests. The other methods have only the saddle that is highest in the main one.", "known_errors": ["The checks against measurements give mean differences, for r²SCAN+rVV10 unless another method is named. Our marks were set beforehand. A value's is in brackets, and changes between compositions or stresses have to be within 50% of their size, with 80% going the right way.", "The polarisation by the tetragonal route, against spontaneous ones inferred from Y-doped HfO2 films: 12% off on 3 values (mark 20%). This met our marks.", "That polarisation, against √3 times the remanent one of (111) HfO2 films with Ce, Y or Zr: 2.1 times as large on 5 values (mark 20%); the changes are 46% off; 2 of 2 go the right way. This missed our marks. A remanent value counts only the part of a film that is polar and switches.", "The steepest slope of a uniform reversal's energy against its polarisation, on the route where it's least, against the coercive fields along c of (111) HfO2 films with Ce, Y or Zr: 7.7 times as large on 5 values (mark 50%). This missed our marks. Films switch by nuclei and moving walls.", "Barriers have no measured values. Other dopants weren't checked, nor the effects of vacancies or strain.", "VASP's r²SCAN+rVV10 differs by 4% on 22 barriers (of 74 meV per formula unit on average).", "In undoped crystals, on 24 barriers (of 106 meV per formula unit on average), the differences from the RPA are 5% for r²SCAN+rVV10, 7% for r²SCAN, 5% for PBEsol, 9% for LDA and 12% for HSE06.", "The free path is searched twice, the second time harder, and the lower sound one is kept. ", "Our DFT code warns that the Berry phases' mesh is coarse, but 2×2×4 k-points changed 15 polarisations by 0.3% at most.", "Another quasi-random arrangement of the dopants changed 48 uniform barriers by 11% on average, and 37 meV per formula unit at most."], "starting_state": {"r²SCAN+rVV10": {"a_b_c_A": [5.181, 4.962, 5.002], "angles_deg": [88.5, 88.7, 88.7], "volume_per_cation_site_A3": 32.11, "by_element": {"Ti": {"coordination": 6.3, "bond_A": 2.016, "bader_charge_e": 2.36}, "Hf": {"coordination": 6.8, "bond_A": 2.114, "bader_charge_e": 2.72}, "Zr": {"coordination": 6.7, "bond_A": 2.127, "bader_charge_e": 2.69}, "O": {"coordination": 3.4, "bond_A": 2.103, "bader_charge_e": -1.33}}, "mean_anion_shifts_from_fluorite_A": {"tetragonal_along_a": 0.354, "polar_along_c": 0.3, "antipolar_along_c": 0.297}, "mean_stress_in_the_plane_GPa": -8.2}, "gap_eV": {"r²SCAN+rVV10": 3.43, "HSE06": 4.71}}, "uniform_reversal": {"by the tetragonal structure": {"motion": "The threefold oxygens go back through their fluorite sites, and the same layers end polar.", "barrier_meV_per_formula_unit": {"r²SCAN+rVV10": 40.8, "r²SCAN": 34.7, "PBEsol": 38.9, "LDA": 50.5, "HSE06": 27.1}, "HSE06_along_the_band": {"about": "The r²SCAN+rVV10 top is image 3, where the start is 0. HSE06 was run on each inner image whose r²SCAN+rVV10 energy over the start is positive and exceeds 80% of HSE06's at that top, and its highest counts as its top. Its own path wasn't relaxed.", "energy_by_image_meV_per_formula_unit": {"2": 19.7, "3": 27.1, "4": 17.2, "8": 1.8, "9": 6.7}}, "polarisation_uC_per_cm2": {"r²SCAN+rVV10": 59.1, "r²SCAN": 55.4, "PBEsol": 59.6, "LDA": 62.6}, "steepest_slope_as_a_field_there_and_back_MV_per_cm": {"r²SCAN+rVV10": [9.7, 10.0], "r²SCAN": [8.2, 9.8], "PBEsol": [9.4, 9.4], "LDA": [12.8, 12.3]}, "reversed_state's_energy_meV_per_formula_unit": {"r²SCAN+rVV10": -0.7, "r²SCAN": -0.9, "PBEsol": -1.0, "LDA": -1.0}, "r²SCAN+rVV10": {"tetragonal_minimum": "a distorted one, in which only 43% of the Hf and Zr that could have eight bonds keep them", "polarisation_normal_to_the_film_uC_per_cm2": 35.2, "anions'_mean_travel_against_the_cations_A": 0.599, "effective_charge_of_an_anion_over_that_travel_e": -1.98, "images": {"charge_switched_uC_per_cm2": [0.0, 9.7, 21.0, 32.9, 45.6, 55.4, 58.7, 68.7, 78.7, 86.1, 98.8, 109.6, 118.1], "energy_meV_per_formula_unit": [0.0, 10.9, 31.8, 41.0, 30.7, 13.1, 7.6, 13.2, 23.8, 27.4, 19.4, 6.1, -0.7], "largest_force_left_eV_per_A": 0.04}}, "top": {"r²SCAN+rVV10": {"a_b_c_A": [5.235, 5.001, 5.03], "angles_deg": [87.8, 87.8, 87.7], "volume_per_cation_site_A3": 32.84, "by_element": {"Ti": {"coordination": 5.2, "bond_A": 1.955, "bader_charge_e": 2.35}, "Hf": {"coordination": 6.2, "bond_A": 2.103, "bader_charge_e": 2.73}, "Zr": {"coordination": 6.3, "bond_A": 2.119, "bader_charge_e": 2.69}, "O": {"coordination": 3.1, "bond_A": 2.088, "bader_charge_e": -1.33}}, "mean_anion_shifts_from_fluorite_A": {"tetragonal_along_a": 0.339, "polar_along_c": 0.132, "antipolar_along_c": 0.124}, "mean_stress_in_the_plane_GPa": -5.5}, "gap_eV": {"r²SCAN+rVV10": 3.51, "HSE06": 4.78}}}, "with the layers changing roles": {"motion": "The spacer layers turn polar as the polar ones turn into spacers. Halfway is the Pbcn structure, or the tetragonal one where the antipolar shift vanishes.", "barrier_meV_per_formula_unit": {"r²SCAN+rVV10": 45.4, "r²SCAN": 36.2, "PBEsol": 43.2, "LDA": 47.5, "HSE06": 30.4}, "HSE06_along_the_band": {"about": "The r²SCAN+rVV10 top is image 4, where the start is 0. HSE06 was run on each inner image whose r²SCAN+rVV10 energy over the start is positive and exceeds 80% of HSE06's at that top, and its highest counts as its top. Its own path wasn't relaxed.", "energy_by_image_meV_per_formula_unit": {"2": 14.4, "3": 25.7, "4": 30.4, "5": 23.2, "6": 11.0, "7": 19.7, "8": 24.5, "9": 20.4}}, "polarisation_uC_per_cm2": {"r²SCAN+rVV10": 59.5, "r²SCAN": 56.5, "PBEsol": 60.2, "LDA": 63.0}, "steepest_slope_as_a_field_there_and_back_MV_per_cm": {"r²SCAN+rVV10": [9.6, 9.9], "PBEsol": [9.4, 13.1], "LDA": [12.0, 9.6]}, "reversed_state's_energy_meV_per_formula_unit": {"r²SCAN+rVV10": -0.6, "r²SCAN": -0.8, "PBEsol": -0.7, "LDA": -0.5}, "no_field": "In r²SCAN the band takes another way, or is too irregular for one.", "antipolar_shift_near_halfway_A": {"r²SCAN+rVV10": -0.01, "r²SCAN": 0.06, "PBEsol": -0.05, "LDA": -0.02}, "r²SCAN+rVV10": {"polarisation_normal_to_the_film_uC_per_cm2": 35.5, "anions'_mean_travel_against_the_cations_A": 0.603, "effective_charge_of_an_anion_over_that_travel_e": -1.98, "images": {"charge_switched_uC_per_cm2": [0.0, 9.2, 18.3, 27.6, 37.1, 48.9, 57.5, 72.0, 81.7, 89.7, 99.0, 108.8, 119.1], "energy_meV_per_formula_unit": [0.0, 9.2, 26.3, 40.5, 45.7, 39.6, 25.5, 36.3, 40.8, 36.6, 24.1, 8.7, -0.6], "largest_force_left_eV_per_A": 0.07}}, "top": {"r²SCAN+rVV10": {"a_b_c_A": [5.256, 5.006, 5.033], "angles_deg": [87.7, 87.5, 87.4], "volume_per_cation_site_A3": 33.02, "by_element": {"Ti": {"coordination": 5.2, "bond_A": 1.96, "bader_charge_e": 2.35}, "Hf": {"coordination": 6.0, "bond_A": 2.096, "bader_charge_e": 2.73}, "Zr": {"coordination": 6.2, "bond_A": 2.119, "bader_charge_e": 2.69}, "O": {"coordination": 3.0, "bond_A": 2.086, "bader_charge_e": -1.33}}, "mean_anion_shifts_from_fluorite_A": {"tetragonal_along_a": 0.344, "polar_along_c": 0.11, "antipolar_along_c": 0.12}, "mean_stress_in_the_plane_GPa": -4.5}, "gap_eV": {"r²SCAN+rVV10": 3.56, "HSE06": 4.82}}}, "across the cation planes": {"motion": "The threefold oxygens go on through a plane of cations, by the Pbcm structure. That moves charge the opposite way to the other two routes.", "barrier_meV_per_formula_unit": {"r²SCAN+rVV10": 101.7, "r²SCAN": 114.3, "PBEsol": 104.6, "LDA": 100.7, "HSE06": 126.1}, "polarisation_uC_per_cm2": {"r²SCAN+rVV10": 66.0, "r²SCAN": 68.5, "PBEsol": 65.8, "LDA": 64.9}, "steepest_slope_as_a_field_there_and_back_MV_per_cm": {"r²SCAN+rVV10": [12.6, 12.3], "r²SCAN": [13.6, 13.1], "PBEsol": [12.9], "LDA": [13.6, 13.3]}, "reversed_state's_energy_meV_per_formula_unit": {"r²SCAN+rVV10": -2.2, "PBEsol": -2.2, "LDA": -1.8}, "r²SCAN+rVV10": {"polarisation_normal_to_the_film_uC_per_cm2": 39.4, "anions'_mean_travel_against_the_cations_A": 0.655, "effective_charge_of_an_anion_over_that_travel_e": -2.02, "images": {"charge_switched_uC_per_cm2": [0.0, 8.7, 19.7, 33.2, 48.8, 65.2, 82.7, 98.7, 112.1, 123.2, 132.1], "energy_meV_per_formula_unit": [0.0, 7.7, 32.4, 64.6, 90.9, 101.9, 89.0, 61.1, 29.8, 5.3, -2.2], "largest_force_left_eV_per_A": 0.04}}, "top": {"r²SCAN+rVV10": {"a_b_c_A": [5.194, 4.927, 4.948], "angles_deg": [89.5, 89.1, 88.9], "volume_per_cation_site_A3": 31.65, "by_element": {"Ti": {"coordination": 5.5, "bond_A": 1.966, "bader_charge_e": 2.34}, "Hf": {"coordination": 6.4, "bond_A": 2.112, "bader_charge_e": 2.72}, "Zr": {"coordination": 6.2, "bond_A": 2.117, "bader_charge_e": 2.67}, "O": {"coordination": 3.1, "bond_A": 2.08, "bader_charge_e": -1.32}}, "mean_anion_shifts_from_fluorite_A": {"tetragonal_along_a": 0.366, "polar_along_c": 0.617, "antipolar_along_c": 0.617}, "mean_stress_in_the_plane_GPa": -5.6}, "gap_eV": {"r²SCAN+rVV10": 3.49, "HSE06": 4.72}}}}, "easiest_uniform_route": {"r²SCAN+rVV10": "by the tetragonal structure", "r²SCAN": "by the tetragonal structure or with the layers changing roles (within 2 meV)", "PBEsol": "by the tetragonal structure", "LDA": "with the layers changing roles", "HSE06": "by the tetragonal structure"}, "lowest_free_path_found": {"search": "PET-MAD relaxed 14 paths, towards 3 reversed states. The one that was kept, by its r²SCAN+rVV10 top, began as the route across the cation planes, taken by single rows of oxygen. It has 7 high summits in PET-MAD, of which r²SCAN+rVV10 refined 1.", "barrier_meV_per_formula_unit": {"r²SCAN+rVV10": 19.8, "r²SCAN": 22.0, "PBEsol": 19.2, "LDA": 19.3, "HSE06": 23.2}, "PET-MAD": {"deepest_well_on_the_way_under_both_polar_states_meV_per_formula_unit": 15}, "r²SCAN+rVV10": {"barrier_eV_per_cell": 0.63, "barrier_over_the_lowest_uniform_one": 0.49, "rows_of_oxygen_at_the_top": {"under a fifth of the way": 7, "on their way": 1, "over four fifths of the way": 0}}, "top": {"r²SCAN+rVV10": {"a_b_c_A": [5.167, 4.968, 5.018], "angles_deg": [88.2, 88.7, 88.8], "volume_per_cation_site_A3": 32.18, "by_element": {"Ti": {"coordination": 6.2, "bond_A": 2.017, "bader_charge_e": 2.35}, "Hf": {"coordination": 6.7, "bond_A": 2.115, "bader_charge_e": 2.72}, "Zr": {"coordination": 6.7, "bond_A": 2.127, "bader_charge_e": 2.68}, "O": {"coordination": 3.3, "bond_A": 2.102, "bader_charge_e": -1.33}}, "mean_anion_shifts_from_fluorite_A": {"tetragonal_along_a": 0.351, "polar_along_c": 0.361, "antipolar_along_c": 0.36}, "mean_stress_in_the_plane_GPa": -6.3}, "gap_eV": {"r²SCAN+rVV10": 3.44, "HSE06": 4.71}}}, "changes": {"from": "Hf0.5Zr0.5O2 with Ti on 12.5% of the cation sites, as a (111) film at 0% biaxial strain", "the barrier to uniform reversal by the tetragonal structure, in meV per formula unit": {"r²SCAN+rVV10": -10.6, "PBEsol": -11.8, "LDA": -6.9, "HSE06": -15.2, "methods_agree_on_the_sign": "yes among these, but there is no value in r²SCAN", "note": "The other case's record lists a doubt on this."}, "the barrier to uniform reversal with the layers changing roles, in meV per formula unit": "Not compared, as the two cases' bands pass by different structures halfway.", "the barrier to uniform reversal across the cation planes, in meV per formula unit": {"r²SCAN+rVV10": -19.6, "r²SCAN": -21.4, "PBEsol": -17.2, "LDA": -17.8, "HSE06": -22.1, "methods_agree_on_the_sign": "yes"}, "the barrier on the lowest free path found, in meV per formula unit": {"methods_agree_on_the_sign": "no", "note": "In the other case the free path's top may not be its true saddle, and HSE06's point may lie under its own top. The two paths lead to different reversed states, by different routes, which the methods can rank differently."}, "the polarisation that reverses by the tetragonal structure, in μC/cm²": {"r²SCAN+rVV10": 5.7, "r²SCAN": 6.3, "PBEsol": 5.2, "LDA": 4.4, "methods_agree_on_the_sign": "yes"}, "the polarisation that reverses across the cation planes, in μC/cm²": {"r²SCAN+rVV10": -3.8, "r²SCAN": -5.3, "PBEsol": -3.4, "LDA": -2.4, "methods_agree_on_the_sign": "yes"}}, "r²SCAN+rVV10_structure_at_the_top_by_the_tetragonal_structure": {"cell_A": [[10.467, 0.205, 0.185], [0.205, 9.998, 0.185], [0.205, 0.205, 10.055]], "fractional_positions": {"Ti": "0.0170 0.9916 0.0091; 0.2488 0.5174 0.2733; 0.5126 0.4985 0.5084; 0.4856 0.7459 0.7498", "Hf": "0.0115 0.0030 0.5067; 0.9835 0.2391 0.7564; 0.0077 0.4960 0.5071; 0.9901 0.7382 0.2599; 0.2583 0.2518 0.5154; 0.2593 0.7458 0.5157; 0.4967 0.2541 0.2601; 0.4823 0.2480 0.7555; 0.5050 0.5130 0.0004; 0.4898 0.7425 0.2573; 0.7365 0.0124 0.7634; 0.7525 0.2528 0.0071; 0.7611 0.2459 0.5096; 0.7626 0.7547 0.0165", "Zr": "0.9882 0.2302 0.2491; 0.0034 0.4904 0.0116; 0.9935 0.7455 0.7621; 0.2542 0.0101 0.2675; 0.2435 0.0075 0.7651; 0.2573 0.2611 0.0327; 0.2451 0.5048 0.7693; 0.2544 0.7473 0.0194; 0.4991 0.9988 0.0081; 0.5066 0.9999 0.5104; 0.7400 0.0060 0.2587; 0.7415 0.5075 0.2584; 0.7436 0.5137 0.7585; 0.7664 0.7490 0.5179", "O": "0.1471 0.1204 0.1346; 0.1105 0.1412 0.3877; 0.1416 0.1369 0.6374; 0.0868 0.1200 0.8879; 0.0925 0.3718 0.1547; 0.1774 0.4056 0.4110; 0.0826 0.3901 0.6629; 0.1591 0.3843 0.9096; 0.1501 0.6204 0.1517; 0.1058 0.6407 0.3962; 0.1488 0.6369 0.6463; 0.1015 0.6332 0.8992; 0.0878 0.8763 0.1476; 0.1691 0.8948 0.4101; 0.0873 0.8923 0.6600; 0.1644 0.8875 0.9084; 0.4000 0.1321 0.1371; 0.3588 0.1270 0.3857; 0.3920 0.1174 0.6360; 0.3430 0.1257 0.8885; 0.3344 0.3753 0.1781; 0.4290 0.3669 0.4241; 0.3288 0.3574 0.6638; 0.4099 0.3697 0.9093; 0.3953 0.6214 0.1381; 0.3498 0.6186 0.3827; 0.4064 0.6154 0.6318; 0.3517 0.6221 0.8870; 0.3430 0.8710 0.1494; 0.4141 0.8635 0.4059; 0.3375 0.8560 0.6597; 0.4177 0.8599 0.8984; 0.6453 0.1421 0.1376; 0.6061 0.1355 0.3864; 0.6387 0.1366 0.6340; 0.5934 0.1404 0.8860; 0.5883 0.3976 0.1522; 0.6673 0.3888 0.4050; 0.5796 0.3969 0.6507; 0.6582 0.3986 0.9036; 0.6422 0.6409 0.1339; 0.5978 0.6272 0.3883; 0.6453 0.6399 0.6359; 0.5956 0.6501 0.8783; 0.5837 0.8985 0.1699; 0.6671 0.8929 0.4199; 0.5783 0.8881 0.6747; 0.6702 0.9044 0.9243; 0.8994 0.0975 0.1274; 0.8566 0.1117 0.3849; 0.8920 0.1125 0.6351; 0.8395 0.1279 0.8781; 0.8381 0.3546 0.1566; 0.9238 0.3517 0.4095; 0.8309 0.3595 0.6564; 0.9091 0.3630 0.9050; 0.8973 0.6110 0.1390; 0.8546 0.6121 0.3885; 0.9015 0.6160 0.6385; 0.8499 0.6242 0.8876; 0.8290 0.8441 0.1781; 0.9249 0.8556 0.4170; 0.8324 0.8574 0.6734; 0.9227 0.8681 0.9251"}}, "run_times": ["tighter r²SCAN+rVV10 relaxations of the phases in our DFT code, 6 runs (96 atoms): 62 to 97 s each on 8 vCPUs (AMD EPYC 9755, Intel Xeon).", "one route's r²SCAN+rVV10 relaxations and elastic bands in our DFT code, with starts and steps from PET-MAD, 4 runs (96 atoms): 658 to 1,109 s each on 8 vCPUs (AMD EPYC 9755).", "a search for paths with PET-MAD, and its r²SCAN+rVV10 saddles in our DFT code, 2 runs (96 atoms): 1,287 to 1,790 s each on 16 vCPUs (AMD EPYC 9755).", "r²SCAN+rVV10 single points in our DFT code, with a search for lower electronic states and Bader charges (96 atoms): 2,229 s on 8 vCPUs (AMD EPYC 9755).", "the phases, bands and saddle relaxed again in r²SCAN, in our DFT code, with steps from PET-MAD (96 atoms): 2,115 s on 8 vCPUs (AMD EPYC 9755).", "tighter r²SCAN relaxations of the phases in our DFT code (96 atoms): 304 s on 8 vCPUs (AMD EPYC 9755).", "r²SCAN single points in our DFT code, with a search for lower electronic states (96 atoms): 1,016 s on 8 vCPUs (AMD EPYC 9755).", "the phases, bands and saddle relaxed again in PBEsol, in our DFT code, with steps from PET-MAD (96 atoms): 1,957 s on 8 vCPUs (AMD EPYC 9755).", "tighter PBEsol relaxations of the phases in our DFT code (96 atoms): 379 s on 8 vCPUs (AMD EPYC 9755).", "PBEsol single points in our DFT code, with a search for lower electronic states (96 atoms): 225 s on 8 vCPUs (AMD EPYC 9755).", "the phases, bands and saddle relaxed again in LDA, in our DFT code, with steps from PET-MAD (96 atoms): 1,646 s on 8 vCPUs (AMD EPYC 9755).", "tighter LDA relaxations of the phases in our DFT code (96 atoms): 256 s on 8 vCPUs (AMD EPYC 9755).", "LDA single points in our DFT code, with a search for lower electronic states (96 atoms): 179 s on 8 vCPUs (AMD EPYC 9755).", "HSE06 single points in our DFT code, with a search for lower electronic states, 3 runs (96 atoms): 46 to 73 s each on one H100.", "r²SCAN+rVV10 single points in our DFT code, with a search for lower electronic states and Berry phases (96 atoms): 2,211 s on 8 vCPUs (AMD EPYC 9755).", "r²SCAN single points in our DFT code, with a search for lower electronic states and Berry phases (96 atoms): 3,145 s on 8 vCPUs (AMD EPYC 9755).", "PBEsol single points in our DFT code, with a search for lower electronic states and Berry phases (96 atoms): 743 s on 8 vCPUs (AMD EPYC 9755).", "LDA single points in our DFT code, with a search for lower electronic states and Berry phases (96 atoms): 550 s on 8 vCPUs (AMD EPYC 9755)."]}